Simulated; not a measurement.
{"formula": "Li2AlF6", "space_group": "P4_2/mnm", "property": "relaxed structure and formation energy", "method": {"name": "r²SCAN", "program": "dft", "known_error": "On oxides and halides in our tests, it missed measured formation enthalpies by 0.07 eV per atom and volumes by 1% on average. Its competing phases and elements may have used any of our builds. Put on one zero, their energies agreed within 0.13 meV per atom in nine of ten, but about one magnetic run in fifty ended in another state."}, "notes": ["A learned potential took the relaxation's first steps, and DFT finished it. No distortion of lower symmetry was looked for, except any that an order of spins or orbitals brings, so the crystal may be unstable against one.", "The hull is built from a list of measured and predicted phases of these elements, in the same method. Most of those were relaxed by a learned potential and then loosely by DFT, which in a few left the potential's cell as it was.", "The states at the Fermi level are averaged over about 0.1 eV.", "A label such as F1 counts that element's sites, in the structure's order.", "The formation energy is relative to bcc Li, fcc Al and F₂ molecules.", "Our list of phases has no other structure of this formula, so none was compared.", "r²SCAN can give a metal moments that are too large, or that the real one lacks, and can choose the wrong order."], "caution": "Some of these results are doubtful; see the notes after them.", "values": {"formation_energy_eV_per_atom": -3.063, "energy_above_hull_meV_per_atom": 91, "cohesive_energy_eV_per_atom": 4.4, "band_gap_eV": 0.0, "states_at_fermi_level_per_eV_per_atom": 0.52, "unenhanced_sommerfeld_coefficient_mJ_per_K2_per_mol_of_atoms": 1.23, "density_g_per_cm3": 2.88, "volume_Å3_per_atom": 9.92, "magnetic_order": "ferromagnetic", "kind_of_order_is_decided_in_this_method": false, "net_moment_μB_per_formula_unit": 1.0, "dimensions_of_bonding": 3, "is_polar": false, "nearest_neighbours_Å": {"Al–F": 1.8, "Li–F": 1.97}, "neighbours": {"Li": "6 F (2 at 1.97, 2 at 2.01 and 2 at 2.03 Å) [LiF₆ octahedron, angles 75 to 98°]", "Al": "6 F at 1.80 Å [AlF₆ octahedron, angles 86 to 94°]", "F1": "1 Al at 1.80 Å and 2 Li at 2.01 Å", "F2": "1 Al at 1.80 Å and 2 Li at 1.97 and 2.03 Å"}, "shortest_distances_of_other_pairs_Å": {"Li–Li": 2.88, "Li–Al": 2.92}, "lowest_mixture_of_other_formulas": [{"formula": "Li3AlF6", "space_group": "C2/c", "share_of_atoms": 0.741, "formation_energy_eV_per_atom": -3.476, "structure_is_from": "the Materials Project"}, {"formula": "AlF3", "space_group": "R-3c", "share_of_atoms": 0.148, "formation_energy_eV_per_atom": -3.87, "structure_is_from": "the Materials Project"}, {"formula": "F2", "space_group": "C2/c", "share_of_atoms": 0.111, "formation_energy_eV_per_atom": -0.048, "structure_is_from": "the Materials Project"}], "energy_above_that_mixture_meV_per_atom": 91}, "structure": {"cell": {"a": 4.527, "c": 8.717}, "sites": [["Li", "4e", 0, 0, 0.335], ["Al", "2a", 0, 0, 0], ["F", "4f", 0.281, 0.281, 0], ["F", "8j", 0.3078, 0.3078, 0.3496]], "relaxed_in": "r²SCAN", "before_relaxation": {"source": "a calculated one from the Alexandria database", "space_group": "P4_2/mnm", "cell": {"a": 4.619, "c": 8.909}, "sites": [["Li", "4e", 0, 0, 0.3354], ["Al", "2a", 0, 0, 0], ["F", "4f", 0.2786, 0.2786, 0], ["F", "8j", 0.3095, 0.3095, 0.3509]]}}, "notes_on_the_results": {"notes": ["Through its 6 F, Li shares edges with 1 Li and 1 Al, and corners with 4 Li (Li–F–Li 124°) and 4 Al. Through its 6 F, Al shares edges with 2 Li, and corners with 8 Li.", "The magnetic order is undecided, since the lowest states are too close to rank with confidence.", "The crystal's carriers and moments are those of holes in its anions' p bands. A functional without exact exchange spreads such holes too far, and so can a hybrid on the same symmetric structure. A real crystal would probably trap them, on single anions or in bonds between two, and not be a magnetic metal."]}, "run_times": {"relaxation_and_ground_state": ["The learned potential PET-MAD, first guess at the structure, which DFT may not use (18 atoms): 14 s on 4 vCPUs (AMD EPYC).", "r²SCAN single point, 7 runs (18 atoms): from 6 s (100 k-points, light settings) to 32 s (100 k-points, spin-polarised, light settings) on 4 vCPUs (Intel Xeon), summing to 93 s.", "r²SCAN single point, 10 runs (spin-polarised): from 5 s (36 atoms, 64 k-points, light settings) to 29 s (36 atoms, 256 k-points) on 16 vCPUs, summing to 1.8 min.", "r²SCAN relaxation (18 atoms, 192 k-points, spin-polarised, 6 steps): 6 s on 16 vCPUs (AMD EPYC).", "r²SCAN single point with band energies, 2 runs (18 atoms, 512 k-points, spin-polarised): 9 s (bands at 126 k-points) and 11 s (bands at 3 k-points) on 16 vCPUs.", "Together these used 43 vCPU-minutes."]}}